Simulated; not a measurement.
{"material": "Tb on InAs(001)", "family": "semiconductors under one contact", "design": {"semiconductor": "InAs", "face": "(001)", "contact": "Tb"}, "name": "Tb on InAs(001)", "semiconductor": "InAs", "semiconductor_face": "(001)", "contact": "Tb", "contact_structure": "hcp", "contact_space_group": "P6_3/mmc", "spin": "none, so any magnetic order is left out", "terminating_element": null, "segregated_element": null, "method": "Periodic cells of alternating semiconductor and contact, each with two interfaces and its own orientation of the contact, which takes the strain. The learned potential PET-MAD chose each cell's endings and arrangement. Our DFT code then relaxed all but the semiconductor's middle in r²SCAN (PAW, 480 eV). A barrier joins r²SCAN's Fermi level to the bulk's HSE06 band edges through the electrostatic potential in that middle, with spin–orbit coupling in the valence edge. It and the interface energy are means of the cell's two interfaces. The interface energy is against the bulk semiconductor and the strained contact, whose strain energy is the learned potential's, at the chemical potentials given, which are in the middle of any range that is left free, and against the pure element for any added atoms. That with no reservoir has each cell at the potentials that favour it least, of those that the two crystals allow. A relaxation has settled once its forces are under 0.12 eV/Å and the next step promises under 0.03 eV, or once they are under 0.35 eV/Å and two steps have gained under 0.03 eV.", "check_against_measurements": {"summary": "The calculated electron barriers were compared with 84 published values, for cleanly laid metals and a few silicides on 16 semiconductors, and their difference between two semiconductors under one contact was 0.42 eV off (root mean square), or 0.38 eV without two partly finished cases. Diamond, SiC, GaN and ZnO were then set aside, as their barriers had been 0.6 to 1.2 eV off in separate checks of changing the contact, and on the other eleven it was 0.30 eV off, against 0.58 eV for predicting none, with barriers that were 0.16 eV too low on average, and nearly 0.4 eV on ZnS, ZnTe and CdTe. The difference between two contacts on one III–V crystal was worse than predicting none, and so was that between two nitrides or other such compounds on Si or Ge. On Ge, counting a later comparison, six of the seven contacts that were calculated under 0.35 eV measure 0.49 to 0.60. The ordered alloys, InAs, GaSb, AlSb, AlP, BP, BAs, BeTe, CdSe, the polar faces of CdS, compound contacts on any of these but Si and Ge, hole barriers, interface energies and the effect of changing the face are unchecked.", "properties": {"electron barrier": {"bar": "missed, with an error in a change of 0.42 eV, against a bar of 0.40 and 1.50 for predicting no change, once two partly finished cases are counted", "least_change_taken_as_resolved": "0.45 eV"}}, "failed": {"a barrier's change between two contacts on one III–V crystal": "an error in a change of 0.22 eV, against a bar of 0.40 and 0.17 for predicting no change", "a barrier's change between two nitrides or other such compounds on Si or Ge": "an error in a change of 0.36 eV, against a bar of 0.40 and 0.26 for predicting no change"}}, "known_limit": "Where our DFT code holds a lanthanide's 4f shell in the core, it uses pslibrary's PAW files with an added f projector. That projector was set by agreement with VASP, so a repeat in VASP isn't wholly independent.", "notes": ["arsenic's chemical potential is against its layers as r²SCAN relaxed them, which lie much further apart than in grey arsenic", "the 4f electrons of Tb are held in the core, as for a trivalent atom", "every interface is clean and at 0 K; the search lets the outer 3 to 4 Å of each crystal mix, which for a reactive metal can take up most or all of the contact, as that may be only 11 Å thick", "the search is short and can miss the lowest arrangement, and the barriers have no image lowering or band bending", "the k-mesh is shifted to leave out the zone's centre, so states at a band's very edge aren't sampled; a negative barrier means that the Fermi level lies in the band, and its size is rough", "VASP supplied the band edges' small steps from the k-mesh to the true extrema, and the spin–orbit shift", "the learned potential was given Y in place of Tb"], "caution": "Some of these results are doubtful; see the notes after them.", "electron_barrier_eV": -0.69, "hole_barrier_eV": 0.94, "hse06_band_gap_eV": 0.25, "interface_energy_J_per_m2": -2.96, "interface_energy_with_no_reservoir_J_per_m2": -2.68, "values_are": "means over the cells", "cells_without_a_result": 0, "barrier_standard_error_eV": 0.24, "barrier_standard_error_is": "from the difference between a cell's two interfaces", "chemical_potentials_against_the_elements_eV": {"In": -0.39, "As": -0.39, "Tb": 0.0}, "cells": [{"contact_face": "(0001)", "contact_strains_percent": [0.3, -3.5], "area_angstrom2": 56.0, "formula": "As26In21Tb26", "electron_barrier_eV": -0.69, "hole_barrier_eV": 0.94, "interface_energy_J_per_m2": -2.96, "rough_electron_barriers_at_the_semiconductors_upper_and_lower_faces_from_the_field_in_its_middle_eV": [-0.45, -0.93], "depth_of_the_deepest_atom_whose_bonding_differs_from_the_bulks_angstrom": 4.5, "k_mesh": [6, 4, 1], "largest_force_eV_per_angstrom": 0.109, "relaxation_settled": true, "thickest_mixed_layer_angstrom": 3.4, "contact_atoms": 26, "contact_atoms_over_3.6_angstrom_from_the_semiconductors": 5, "structure_from_the_learned_potential": {"lattice_angstrom": [[4.319, 4.319, 0.0], [-8.638, 4.319, 0.0], [-0.923, -2.181, 37.109]], "species": ["Tb", "Tb", "Tb", "Tb", "Tb", "As", "As", "As", "Tb", "Tb", "Tb", "As", "Tb", "Tb", "In", "In", "In", "As", "As", "As", "In", "In", "In", "As", "As", "As", "In", "In", "In", "As", "As", "As", "In", "In", "In", "As", "As", "As", "In", "In", "In", "As", "As", "As", "In", "In", "In", "As", "As", "As", "In", "In", "In", "As", "Tb", "Tb", "Tb", "Tb", "Tb", "Tb", "As", "As", "As", "Tb", "Tb", "Tb", "Tb", "Tb", "Tb", "Tb", "Tb", "Tb", "Tb"], "cartesian_positions_angstrom": [[-1.158, 3.035, -14.882], [-3.694, 5.875, -14.682], [2.208, 4.019, -14.651], [-7.009, 4.843, -14.612], [-0.233, 6.563, -14.598], [-2.425, 1.883, -12.605], [-2.265, 6.734, -12.272], [2.031, 2.16, -12.151], [-0.231, 4.285, -11.714], [4.111, 4.33, -11.72], [-4.345, 4.291, -11.622], [-2.085, 3.877, -9.631], [-2.362, 6.658, -9.275], [-6.617, 6.328, -9.252], [3.741, 4.546, -8.614], [0.488, 4.577, -8.57], [-4.422, 4.295, -8.456], [-4.321, 6.614, -7.019], [0.047, 2.286, -6.984], [-0.04, 6.525, -6.87], [-2.16, 2.16, -5.344], [-2.16, 6.478, -5.344], [2.16, 2.16, -5.344], [-2.16, 4.319, -3.818], [-6.478, 4.319, -3.818], [2.16, 4.319, -3.818], [-4.319, 8.638, -2.29], [0.0, 4.319, -2.29], [-4.319, 4.319, -2.29], [0.0, 2.16, -0.764], [-4.319, 2.16, -0.764], [-4.319, 6.478, -0.764], [-2.16, 6.478, 0.764], [-6.478, 6.478, 0.764], [-2.16, 2.16, 0.764], [-6.478, 4.319, 2.29], [2.16, 4.319, 2.29], [-2.16, 4.319, 2.29], [0.0, 4.319, 3.818], [-4.319, 4.319, 3.818], [0.0, 0.0, 3.818], [-4.319, 2.16, 5.344], [-4.319, 6.478, 5.344], [0.0, 2.16, 5.344], [-6.516, 6.489, 6.832], [-2.17, 2.243, 6.935], [-2.118, 6.44, 6.855], [-6.161, 4.33, 8.358], [1.779, 4.333, 8.421], [-2.145, 4.443, 8.656], [-4.345, 8.2, 8.936], [-4.217, 5.41, 10.291], [-0.185, 5.366, 10.504], [0.025, 1.241, 11.091], [-2.146, 3.05, 11.187], [-6.568, 3.479, 11.217], [2.169, 3.269, 11.234], [-4.264, 5.365, 13.527], [-0.076, 5.422, 13.538], [0.009, 1.086, 13.791], [-6.465, 3.308, 14.108], [-2.27, 3.158, 14.164], [2.254, 3.258, 14.182], [-4.58, 3.44, 16.507], [2.196, 5.302, 16.547], [-3.768, 7.088, 16.578], [-1.246, 4.354, 16.669], [1.58, 1.809, 16.692], [-0.038, 0.316, 19.471], [-5.211, 5.545, 19.536], [-2.664, 2.957, 19.506], [0.791, 3.778, 19.454], [-1.767, 6.419, 19.524]]}, "structure_relaxed_in_r2scan": {"lattice_angstrom": [[4.319, 4.319, 0.0], [-8.638, 4.319, 0.0], [-0.973, -2.13, 37.065]], "species": ["Tb", "Tb", "Tb", "Tb", "Tb", "As", "As", "As", "Tb", "Tb", "Tb", "As", "Tb", "Tb", "In", "In", "In", "As", "As", "As", "In", "In", "In", "As", "As", "As", "In", "In", "In", "As", "As", "As", "In", "In", "In", "As", "As", "As", "In", "In", "In", "As", "As", "As", "In", "In", "In", "As", "As", "As", "In", "In", "In", "As", "Tb", "Tb", "Tb", "Tb", "Tb", "Tb", "As", "As", "As", "Tb", "Tb", "Tb", "Tb", "Tb", "Tb", "Tb", "Tb", "Tb", "Tb"], "cartesian_positions_angstrom": [[-1.027, 2.916, -14.797], [-3.572, 5.724, -14.748], [2.265, 3.955, -14.599], [-6.933, 4.765, -14.581], [-0.165, 6.507, -14.616], [-2.431, 1.886, -12.54], [-2.286, 6.756, -12.282], [1.894, 2.201, -12.088], [-0.273, 4.292, -11.678], [4.105, 4.342, -11.693], [-4.329, 4.382, -11.618], [-2.198, 3.842, -9.607], [-2.426, 6.634, -9.267], [-6.611, 6.392, -9.19], [3.752, 4.602, -8.591], [0.471, 4.67, -8.643], [-4.49, 4.298, -8.434], [-4.318, 6.634, -6.974], [0.039, 2.344, -6.939], [-0.037, 6.53, -6.838], [-2.16, 2.16, -5.344], [-2.16, 6.478, -5.344], [2.16, 2.16, -5.344], [-2.16, 4.319, -3.818], [-6.478, 4.319, -3.818], [2.16, 4.319, -3.818], [-4.319, 8.638, -2.29], [0.0, 4.319, -2.29], [-4.319, 4.319, -2.29], [0.0, 2.16, -0.764], [-4.319, 2.16, -0.764], [-4.319, 6.478, -0.764], [-2.16, 6.478, 0.764], [-6.478, 6.478, 0.764], [-2.16, 2.16, 0.764], [-6.478, 4.319, 2.29], [2.16, 4.319, 2.29], [-2.16, 4.319, 2.29], [0.0, 4.319, 3.818], [-4.319, 4.319, 3.818], [0.0, 0.0, 3.818], [-4.319, 2.16, 5.344], [-4.319, 6.478, 5.344], [0.0, 2.16, 5.344], [-6.52, 6.488, 6.85], [-2.167, 2.262, 6.958], [-2.112, 6.454, 6.875], [-6.145, 4.337, 8.338], [1.785, 4.334, 8.392], [-2.136, 4.448, 8.646], [-4.34, 8.174, 8.968], [-4.195, 5.449, 10.364], [-0.181, 5.393, 10.468], [-0.002, 1.244, 11.114], [-2.137, 3.103, 11.202], [-6.574, 3.519, 11.252], [2.138, 3.28, 11.254], [-4.264, 5.386, 13.55], [-0.094, 5.419, 13.527], [-0.01, 1.118, 13.819], [-6.462, 3.338, 14.132], [-2.304, 3.155, 14.175], [2.206, 3.284, 14.178], [-4.554, 3.424, 16.504], [2.192, 5.283, 16.583], [-3.745, 7.065, 16.618], [-1.214, 4.341, 16.659], [1.567, 1.784, 16.72], [0.011, 0.303, 19.522], [-5.14, 5.547, 19.534], [-2.63, 2.932, 19.491], [0.812, 3.748, 19.456], [-1.726, 6.417, 19.464]]}}], "notes_on_the_results": {"notes": ["in cell 1 the two interfaces together are rich in the semiconductor's anions, as the search could choose among a face's endings and add atoms; a real contact with fewer to draw on could have another barrier", "at electron barriers under 0.11 eV the Fermi level is inside r²SCAN's own conduction band, whose electrons may hold the barrier up", "in its cell the two crystals have mixed, so the interface isn't abrupt: the barrier there is that of the mixed layer found, and not of the contact's own crystal and face, and the interface energy includes the heat of that reaction, as far as this thin cell and short search let it go", "the search could add or remove atoms at the chemical potentials given, as if from a reservoir, and the interface energy includes what that gained; had the two crystals been their only source, with pure elements left over, the same cells would give −2.68 J/m², or less if those elements reacted in turn"]}, "run_times": ["structure search with the learned potential PET-MAD (73 atoms): 302 s on 16 vCPUs (Intel Xeon).", "r²SCAN relaxation in our DFT code (73 atoms): 100 s on 16 vCPUs (Intel Xeon).", "r²SCAN single point in our DFT code (73 atoms): 598 s on 16 vCPUs (AMD EPYC)."]}